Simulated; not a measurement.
{"formula": "LaYPd4", "space_group": "F-43m", "property": "orbital make-up of the electronic states", "method": {"name": "r²SCAN, with Löwdin's projections of the states", "program": "our DFT code", "known_error": "In our tests on 61 crystals, our DFT code and VASP agreed within 0.05 eV on a centre and 1 point on a share nine times in ten, but another choice of orbitals often changes a share by 10 to 60% of itself, and typically moves a centre by 0.1 eV, or by 0.3 for an early metal's d and 0.7 for a metal's p."}, "notes": ["Our DFT code projects the states on free atoms' orbitals, made orthogonal by Löwdin's method, and our own script averages over energy, so counts and shares are approximate.", "A shell's centre is the mean energy of the middle 80% of its filled states, over all its element's atoms, and its marks are the means around their 10% and 90% points. Its count includes its share of the bonds, so a formally empty shell has one too.", "Energies are from the Fermi level, and states are counted down to −12 eV, or −17 for La 5d and Y 4d. A shell may have gaps between its marks, so its centre is a mean and needn't be a level. Weight in a distant band can pull a mark far out, and the centre too.", "Densities of states are of both spins, and are converged to about 5%, except beside narrow peaks and in dips. Those at the Fermi level are averaged over about 0.1 eV, so beside a steep edge they take in its tail.", "The rest of the states lies in shells that aren't named, such as most elements' outer s, or in no orbital, as between the atoms. Most metals' empty p shells aren't projected on, so their neighbours' counts and shares take in part of that weight.", "The d shells of La and Y are wide enough to take in part of the neighbours' states, so their weight in the filled states and at the Fermi level can be too high.", "The f shell of La is empty in the free atom, so its count is mixed in from other states, and its weight in the filled states and at the Fermi level depends much on the projection."], "values": {"filled_shells": {"La 5d": {"electrons_per_atom": 2.3, "centre_eV": -2.83, "lower_mark_eV": -4.8, "upper_mark_eV": -0.5}, "La 4f": {"electrons_per_atom": 0.2, "centre_eV": -2.5, "lower_mark_eV": -4.4, "upper_mark_eV": -0.4}, "Y 4d": {"electrons_per_atom": 1.8, "centre_eV": -2.86, "lower_mark_eV": -4.7, "upper_mark_eV": -0.5}, "Pd 4d": {"electrons_per_atom": 9.3, "centre_eV": -3.26, "lower_mark_eV": -4.7, "upper_mark_eV": -1.6}}, "states_at_the_fermi_level_per_eV_per_atom": 0.26, "mean_states_per_eV_per_atom_in_ranges_from_the_fermi_level": {"−1.5 to 0 eV": 0.51, "−0.3 to 0 eV": 0.22, "0 to 0.3 eV": 0.48, "0 to 1.5 eV": 1.06}, "shares_at_the_fermi_level_percent": {"Y 4d": 26, "Pd 4d": 23, "La 5d": 20, "La 4f": 4, "the rest": 28}, "states_at_the_fermi_level_per_eV_per_atom_of_its_element": {"La 5d": 0.31, "La 4f": 0.057, "Y 4d": 0.4, "Pd 4d": 0.089}}, "structure": {"cell": {"a": 7.746}, "sites": [["La", "4a", 0, 0, 0], ["Y", "4c", 0.25, 0.25, 0.25], ["Pd", "16e", 0.6245, 0.6245, 0.6245]], "relaxed_in": "r²SCAN", "starting_structure": "a calculated one from the Alexandria database"}, "ground_state": {"method": "r²SCAN", "program": "our DFT code", "energy_above_hull_meV_per_atom": 96, "magnetic_order": "none"}, "notes_on_the_results": {"notes": ["Within 1.5 eV of the Fermi level the density of states, per eV and atom and averaged over about 0.1 eV, is highest (1.65) at the upper end of that range. Within 1.5 eV of the Fermi level it is lowest (0.20) at −0.10 eV.", "The remaining notes are on the crystal's structure and ground state.", "Another structure of this formula, one from Alexandria in space group Cmcm, lies 64 meV per atom below the crystal."]}, "run_times": {"this_property": ["Our DFT code, r²SCAN single point with density of states (6 atoms, 8×8×8 k-mesh, 15×15×15 k-mesh for the density of states): 29 s on 4 vCPUs (AMD EPYC)."]}}